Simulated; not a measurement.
{"formula": "YRuO4", "space_group": "P2_1/c", "property": "relaxed structure and formation energy", "method": {"name": "r²SCAN", "program": "dft", "known_error": "On oxides and halides in our tests, it missed measured formation enthalpies by 0.07 eV per atom and volumes by 1% on average. Its competing phases and elements may have used one too. Put on one zero, their energies agreed within 0.13 meV per atom in nine of ten, but about one magnetic run in fifty ended in another state."}, "notes": ["A learned potential took the relaxation's first steps, and DFT finished it. No distortion of lower symmetry was looked for, except any that an order of spins or orbitals brings, so the crystal may be unstable against one.", "The hull is built from a list of measured and predicted phases of these elements, in the same method. Most of those were relaxed by a learned potential and then loosely by DFT, which in a few left the potential's cell as it was.", "In our tests the cohesive energies of 22 transition metals missed by 0.4 eV per atom on average, and a compound carries its elements' errors in proportion.", "A label such as O1 counts that element's sites, in the structure's order.", "The formation energy is relative to hcp Y (ferromagnetic in r²SCAN, unlike the real metal; the moments lower it by about 40 meV per atom), hcp Ru and O₂ molecules.", "Our list of phases has no other structure of this formula, so none was compared.", "Its gap is called direct or indirect in the zone of the magnetic cell, which is twice as large as the crystal's primitive cell and folds its bands.", "The calculation leaves out spin–orbit coupling, which is strong on Ru, and can change or remove the moments, and with them the order and any gap.", "r²SCAN can choose the wrong magnetic order, or give one to a crystal that really has none."], "caution": "Some of these results are doubtful; see the notes after them.", "structure": {"cell": {"a": 7.444, "b": 5.297, "c": 7.377, "beta": 99.27}, "sites": [["Y", "4e", 0.1546, 0.218, 0.3945], ["Ru", "4e", 0.3365, 0.7286, 0.1975], ["O", "4e", 0.1113, 0.5184, 0.1746], ["O", "4e", 0.1833, 0.0046, 0.1221], ["O", "4e", 0.3309, 0.6351, 0.9436], ["O", "4e", 0.4373, 0.0997, 0.8017]], "relaxed_in": "r²SCAN", "before_relaxation": {"source": "a calculated one from the Alexandria database", "space_group": "P2_1/c", "cell": {"a": 7.594, "b": 5.302, "c": 7.422, "beta": 99.55}, "sites": [["Y", "4e", 0.1476, 0.2163, 0.3943], ["Ru", "4e", 0.3425, 0.7307, 0.1996], ["O", "4e", 0.1133, 0.5153, 0.173], ["O", "4e", 0.1819, 0.0058, 0.1245], ["O", "4e", 0.3344, 0.6344, 0.9453], ["O", "4e", 0.4377, 0.0979, 0.8085]]}}, "values": {"formation_energy_eV_per_atom": -2.301, "energy_above_hull_meV_per_atom": 0, "cohesive_energy_eV_per_atom": 5.93, "band_gap_eV": 0.8, "gap_is_direct": true, "least_direct_gap_eV": 0.8, "density_g_per_cm3": 5.88, "volume_Å3_per_atom": 11.96, "magnetic_order": "antiferromagnetic", "kind_of_order_is_decided_in_this_method": true, "net_moment_μB_per_formula_unit": 0.0, "dimensions_of_bonding": 3, "is_polar": false, "nearest_neighbours_Å": {"Ru–O": 1.88, "Y–O": 2.22}, "neighbours": {"Y": "7 O at 2.22 to 2.51 Å [1 more O at 2.92 Å]", "Ru": "6 O at 1.88 to 2.00 Å [RuO₆ octahedron, angles 79 to 98°]", "O1": "1 Ru at 2.00 Å and 3 Y (1 at 2.23, 1 at 2.26 and 1 at 2.48 Å)", "O2": "1 Ru at 1.88 Å and 2 Y at 2.22 and 2.34 Å", "O3": "2 Ru at 1.93 and 1.96 Å (143° apart) and 1 Y at 2.28 Å", "O4": "2 Ru at 1.91 and 2.00 Å (134° apart) and 1 Y at 2.51 Å"}, "shortest_distances_of_other_pairs_Å": {"Y–Ru": 3.36, "Ru–Ru": 3.6, "Y–Y": 3.7}, "lowest_mixture_of_other_formulas": [{"formula": "Y5Ru2O12", "space_group": "C2/m", "share_of_atoms": 0.633, "formation_energy_eV_per_atom": -3.011, "structure_is_by_analogy": true}, {"formula": "Ru2O5", "space_group": "C2/c", "share_of_atoms": 0.35, "formation_energy_eV_per_atom": -1.031, "structure_is_from": "Alexandria"}, {"formula": "O2", "space_group": "C2/m", "share_of_atoms": 0.017, "formation_energy_eV_per_atom": -0.028, "structure_is_from": "the Materials Project"}], "energy_above_that_mixture_meV_per_atom": -33}, "notes_on_the_results": {"notes": ["In a separate calculation of its elastic constants at 0 K, a strain lowered the structure's energy, so it came out mechanically unstable. These values are for it undistorted.", "The relaxed crystal is itself among the listed phases, one from Alexandria.", "Without a U, the gap in r²SCAN of a compound with moments on an open d shell can be several times too narrow."]}, "run_times": {"relaxation_and_ground_state": ["The learned potential PET-MAD, first guess at the structure, which DFT may not use (24 atoms): 14 s on 4 vCPUs (Intel Xeon).", "r²SCAN single point, 2 runs (24 atoms): 14 s (72 k-points, light settings) and 21 s (32 k-points, spin-polarised) on 4 vCPUs (AMD EPYC).", "r²SCAN single point, 17 runs (spin-polarised): from 8 s (24 atoms, 72 k-points, light settings) to 29 s (48 atoms, 64 k-points) on 16 vCPUs (AMD EPYC), summing to 5.3 min.", "r²SCAN relaxation, 2 runs (spin-polarised): 36 s (24 atoms, 128 k-points, 8 steps) and 38 s (48 atoms, 36 k-points, 7 steps) on 16 vCPUs (AMD EPYC).", "r²SCAN single point with band energies, 2 runs (48 atoms, 64 k-points, spin-polarised): 27 s (bands at 5 k-points) and 85 s (bands at 100 k-points) on 16 vCPUs (AMD EPYC).", "Together these used 2.3 vCPU-hours."]}}